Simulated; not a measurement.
{"step": "Ir(C2H4)2(acac)* → Ir(CH3C(O)CC(CH3)O)(C2H4)2* + H*", "covered_by": "Al*, 8 in the cell, or 4.4 a nm²", "abbreviations": {"acac": "acetylacetonate, C5H7O2"}, "face": "Ir(211)", "about": "Part of a network of reactions for the thermal atomic layer deposition of Ir on itself. The slab was cut from the crystal at rev-vdW-DF2's lattice (a = 3.859 Å), and is 8.5 Å thick, with its lowest 50% of atoms held. It has (111) terraces three atoms wide, between (100) steps. In rev-vdW-DF2's tests of this slab with Cl, CO and an adatom, a finer k-mesh than the energies' moved an energy of adsorption by up to 0.008 eV (0.4%), a wider cell (where the site was the same) by 0.009 eV (0.5%), and more held layers by 0.02 eV (1.2%), where the percentages are of those energies' mean size.", "method": "Plane-wave PAW DFT in our DFT code. rev-vdW-DF2 made the structures and vibrations, from starts that learned potentials proposed, and r²SCAN+rVV10, optB88-vdW and RPBE are single points on those structures. optB88-vdW is close kin to rev-vdW-DF2, so their agreement shows little. RPBE has no dispersion, so it binds large fragments too weakly, to the slab and to each other. A star marks what is adsorbed. Energies are electronic, with no zero-point energy unless they say so. PET-MAD ran with D3 dispersion. The slab is Ir120, with its lowest 60 atoms held, in a cell of 1.82 nm² by 27.5 Å, with a dipole correction. Its k-mesh is 2×2 shifted for structures and 2×2 shifted for energies, which are extrapolated from a Gaussian smearing of 0.2 eV. Each energy had a search for lower electronic states. rev-vdW-DF2's also tested for a magnet, and the other methods have spin only where it found one. In a bond or a structure the slab's atoms are marked (s) and the layer's (l), and z is from the slab's highest atom under the layer alone. Atoms count as bonded within 1.22 times the sum of their covalent radii plus 0.1 Å, and hollows of different stacking aren't told apart. Wavenumbers are with the slab held still, so by the reduced mass the stretch of a bond to one of its atoms is too low, by up to about half where that atom is much the lighter. The layer is held still too, so the stretch of a heavy atom's bond to one of its light atoms can be several times too low. The layer serves as the surface. Its atoms stay near their places in the lowest arrangement found in which all touch the slab, and none of the slab's moves by over about 1.8 Å. Each energy is taken against that layer alone. Whatever the equation names is added to the whole layer. Whether such a layer would form, or last at a process's temperature, isn't tested here. Each reactant and product is at its lowest found, in a cell of its own with the whole layer.", "the_layer_alone_in_rev-vdW-DF2": {"copies_by_their_bonds": {"Al to 5 Ir": 8}, "contacts_of_bonding_length_between_copies": {"Al–Al": 6}}, "search": "The learned potential PET-MAD began 18 scans and 40 guesses with the bonds half made, and refined the lowest. Another search began from a low pose of Ir(C2H4)2(acac)* that DFT had relaxed, and DFT also tried pulling that apart. DFT tried only the lowest few paths, and a lower one may exist. Moves between sites are taken to be faster than the step.", "known_errors": ["Against 15 barriers of small molecules on Ru, Rh, Ir and NiAl, derived from measurements (three are those of functionals that match molecular beams, one of them RPBE), the mean absolute error was 0.41 eV (46% of the mean size) in rev-vdW-DF2, 0.50 (55%) in r²SCAN+rVV10, 0.35 (39%) in optB88-vdW and 0.16 (18%) in RPBE. On average rev-vdW-DF2 put the 7 from the gas 0.56 eV (77%) too low, the 5 splittings on the surface 0.29 eV (31%) too low and the 3 recombinations 0.28 eV (22%) too high. In rev-vdW-DF2, 29 differences between them of over 0.2 eV (0.87 on average) were 58% off, and 86% had the right sign. So rev-vdW-DF2 missed our pass mark (0.2 eV and 25%, with differences under 50% off and 85% right in sign). RPBE met it. Trends between faces are barely tested. No measured case had a halogen, a precursor or a large ligand, or was on Mo or a silicide.", "In all 26 whole reactions that were checked against tabulated enthalpies (of metal halides, carbonyls and RuO₄), all four methods put the way from the gaseous precursor to the film too far uphill, by a mean 1.6 to 1.9 eV a molecule (47% to 57% of the mean size). Their spread doesn't show this error, and how it's shared among the steps is unknown.", "That check is of clean faces. Among spectators only two values were checked, water's binding among O on Ru and CO's barrier to burning among O on Rh (with 0.44 of a layer, against the measured 0.5), and the mean absolute error was 0.18 eV (20% of the mean size) in rev-vdW-DF2, 0.33 (37%) in r²SCAN+rVV10, 0.18 (21%) in optB88-vdW and 0.27 (30%) in RPBE. These are too few for a pass.", "A lower arrangement may exist. A fragment that is no step's reactant has seldom had such a start.", "Of 161 random states and tops on covered faces, a search twice as long from another seed found one lower by over 0.1 eV for 29 (18%), by 1.12 eV at most, and only a higher one for 25. It found one for 1 of the 2 that had none.", "In 14 random cases with no spin in the narrower cells, VASP's r²SCAN+rVV10 gave the saddles' heights over their two ends within 0.008 eV of this program's on average (1.0% of their mean size), and 0.04 eV at worst."], "outcome": "The top is a saddle that was converged on DFT's forces, with a negative curvature along its mode. DFT relaxations from its two sides gave the structures before and after it. Those could stop at 0.05 eV/Å, so either may be a shelf and no true minimum.", "top_above_the_reactants_eV": {"covered": {"rev-vdW-DF2": 0.56, "r²SCAN+rVV10": 0.68, "optB88-vdW": 0.55, "RPBE": 0.17, "range": "0.51 eV, 104% of their mean size (0.13 eV without RPBE)"}}, "top_above_the_free_molecule_eV": {"covered": {"rev-vdW-DF2": -3.04, "r²SCAN+rVV10": -3.57, "optB88-vdW": -3.05, "RPBE": -0.78, "range": "2.79 eV, 107% of their mean size (0.53 eV without RPBE)", "signs": "agree"}, "clean": {"rev-vdW-DF2": -2.37, "r²SCAN+rVV10": -2.98, "optB88-vdW": -2.3, "RPBE": 0.11}}, "rise_of_the_top_from_the_clean_face_eV": {"rev-vdW-DF2": -0.67, "r²SCAN+rVV10": -0.59, "optB88-vdW": -0.75, "RPBE": -0.88, "range": "0.29 eV, 40% of their mean size (0.16 eV without RPBE)", "signs": "agree"}, "rates": {"about": "By transition-state theory, at kT/h over the highest in free energy of the top and the two sides, with no tunnelling, diffusion or count of equivalent paths. Where two fragments meet, a constant is per site, and is to be multiplied by both coverages. The adsorbate's atoms vibrate harmonically on a rigid slab, with imaginary modes and those under 50 cm⁻¹ raised to that, which understates the entropy of what is loosely bound. They leave out the layer's own vibrations and the entropy of its arrangements. The products apart have no energy here, so no rise to them is counted.", "°C": [200, 300, 400], "forward": {"rev-vdW-DF2_zero_point_change_to_the_top_eV": -0.16, "rev-vdW-DF2_prefactor_over_the_top_at_300_°C_per_s": "7.2e+13", "log10_rate_constant_per_s": {"rev-vdW-DF2": [9.5, 10.3, 10.9], "r²SCAN+rVV10": [8.2, 9.2, 10.0], "optB88-vdW": [9.6, 10.4, 11.0], "RPBE": [13.0, 13.1, 13.1], "range": [4.8, 3.9, 3.1], "range_without_RPBE": [1.4, 1.2, 1.0]}}, "from_the_gas": {"about": "Of an ideal gas that is trapped at every collision, and then either leaves or takes this step, on 15 sites a nm².", "collisions_per_site_and_s_at_10_Pa": [4300.0, 3900.0, 3600.0], "log10_chance_per_collision": {"rev-vdW-DF2": [0.0, 0.0, 0.0], "r²SCAN+rVV10": [0.0, 0.0, 0.0], "optB88-vdW": [0.0, 0.0, 0.0], "RPBE": [0.0, -0.2, -0.9], "range": [0.0, 0.2, 0.9], "range_without_RPBE": [0.0, 0.0, 0.0]}}}, "in_rev-vdW-DF2": {"apart": {"Ir(C2H4)2(acac)*": "Ir to 1 Al and 1 Ir; C to 1 Al; C to 1 Ir (×2); O to 1 Al; C to 1 Al and 1 Ir; O to 2 Al"}, "along_the_path": {"before": {"eV_against_the_top_on_the_structures_mesh": -0.13, "parting_C20–H21_Å": 1.15, "bonded": "Ir to 1 Al and 2 Ir; O to 1 Al (×2); C to 1 Al; H to 1 Al"}, "top": {"eV_against_the_top_on_the_structures_mesh": 0.0, "parting_C20–H21_Å": 1.38, "bonded": "Ir to 1 Al and 2 Ir; O to 1 Al (×2); C to 1 Al; H to 1 Al"}, "after": {"eV_against_the_top_on_the_structures_mesh": -0.95, "parting_C20–H21_Å": 2.54, "bonded": "Ir to 1 Al and 2 Ir; O to 1 Al (×2); C to 1 Al; H to 1 Ir"}}, "at_the_top": {"bonds_to_the_slab_Å": {"Ir1–Al(l)": [2.51], "Ir1–Ir(s)": [2.77, 2.98], "O19–Al(l)": [1.77], "C20–Al(l)": [2.07], "H21–Al(l)": [1.89], "O27–Al(l)": [1.84]}, "own_bonds_Å": {"Ir1–C2": 2.13, "Ir1–C5": 2.15, "C2–C5": 1.43, "Ir1–C8": 2.18, "Ir1–C11": 2.17, "C8–C11": 1.42, "Ir1–C18": 2.3, "C14–C18": 1.51, "C18–O19": 1.36, "Ir1–C20": 2.32, "C18–C20": 1.47, "C20–H21": 1.38, "C20–C22": 1.44, "C22–C23": 1.49, "C22–O27": 1.3}, "bader_charge_e": -1.64, "bader_charges_e": {"Ir1": 0.19, "C2": -0.11, "C5": -0.1, "C8": -0.1, "C11": -0.09, "C14": 0.05, "C18": 0.57, "O19": -1.33, "C20": -0.56, "C22": 0.75, "C23": 0.01, "O27": -1.31}, "work_function_eV": {"the_layer_alone": 4.86, "with_it": 4.18}, "wavenumbers_cm-1": "1026i 38 43 72 99 112 122 124 151 161 174 187 191 213 222 235 260 269 281 298 340 373 398 420 429 461 517 524 578 597 627 733 763 796 799 801 878 882 903 941 955 964 968 977 985 1003 1007 1055 1164 1174 1176 1181 1185 1191 1252 1331 1348 1351 1355 1407 1413 1416 1423 1436 1441 1456 1475 2892 2937 2990 2995 3002 3010 3015 3038 3070 3073 3081 3090 3091 3116", "structure_Å": "Ir1 0.00 0.00 2.46; C2 -1.74 -1.10 3.00; H3 -2.28 -1.51 2.14; H4 -2.37 -0.55 3.70; C5 -0.59 -1.79 3.49; H6 -0.24 -2.68 2.95; H7 -0.34 -1.77 4.55; C8 -0.24 0.98 4.40; H9 0.68 1.39 4.81; H10 -0.79 0.33 5.09; C11 -0.93 1.72 3.41; H12 -2.02 1.64 3.29; H13 -0.53 2.67 3.07; C14 2.48 -0.81 4.46; H15 3.58 -0.90 4.55; H16 2.13 -0.02 5.13; H17 2.05 -1.77 4.77; C18 2.16 -0.57 3.01; O19 2.54 -1.63 2.25; C20 2.19 0.75 2.36; H21 3.07 0.79 1.30; C22 2.35 2.08 2.88; C23 3.29 2.44 3.97; H24 4.21 2.81 3.46; H25 3.57 1.60 4.60; H26 2.90 3.28 4.56; O27 1.82 3.08 2.25; Ir(s) -0.92 1.47 0.04; Ir(s) -0.38 -1.23 0.01; Al(l) 1.40 0.54 0.45; Al(l) 1.93 -2.28 0.72; Al(l) 0.87 3.26 0.68"}}, "doubts": ["Some of these results are doubtful; see the notes after them."], "notes_on_the_results": {"doubts": ["In rev-vdW-DF2 3 of 5 starts of Ir(C2H4)2(acac)* didn't stay as they were. The lowest of those became Ir(C2H4)2* + acac*, 1.91 eV below the given state, which may be short-lived."]}, "run_times": ["a search for a fragment's layers with the learned potential PET-MAD (160 atoms): 3,839 s on 16 vCPUs (AMD EPYC).", "anneals by molecular dynamics, and relaxations with a learned potential, and not DFT (128 atoms): 118 s on one shared H100.", "relaxations with a learned potential, and not DFT (128 atoms): 1 s on one shared H100.", "rev-vdW-DF2 relaxation of a slab in our DFT code, 4 runs (128 atoms): 188 to 213 s each on 16 vCPUs (AMD EPYC).", "rev-vdW-DF2 single point on a slab in our DFT code, with a search for lower electronic states, 4 runs (128 to 155 atoms): 131 to 1,094 s each on 16 vCPUs (AMD EPYC, Intel Xeon).", "a search for a fragment's poses with the learned potential PET-MAD (155 atoms): 3,335 s on 16 vCPUs (Intel Xeon).", "a search for a step's saddles with the learned potential PET-MAD, 2 runs (155 atoms): 1,194 to 2,138 s each on 16 vCPUs (Intel Xeon).", "rev-vdW-DF2 search for a saddle and its ends in our DFT code, with the learned potential PET-MAD choosing the steps, 3 runs (155 atoms): 2,805 to 3,884 s each on 16 vCPUs (AMD EPYC).", "r²SCAN+rVV10 single point on a slab in our DFT code, with a search for lower electronic states, 2 runs (128 to 155 atoms): 359 to 413 s each on 16 vCPUs (Intel Xeon).", "optB88-vdW single point on a slab in our DFT code, with a search for lower electronic states, 2 runs (128 to 155 atoms): 69 to 191 s each on 16 vCPUs (AMD EPYC, Intel Xeon).", "RPBE single point on a slab in our DFT code, with a search for lower electronic states, 2 runs (128 to 155 atoms): 69 to 88 s each on 16 vCPUs (AMD EPYC).", "rev-vdW-DF2 force constants of an adsorbate by finite differences in our DFT code, 5 runs (155 atoms): 1,890 to 3,486 s each on 16 vCPUs (AMD EPYC, Intel Xeon)."]}